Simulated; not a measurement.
{"property": "core-level binding energies and their shifts (XPS)", "surface": "Ru(0001), with a full layer of H in fcc hollows", "species": "N2H4 (hydrazine), adsorbed whole. 1 of its N is bonded to 1 Ru of the surface.", "structure_from": "r²SCAN+rVV10 in our DFT code relaxed it, after a search with a learned potential. It's the lowest structure found in which the adsorbate stays whole, and its reactions, which may lead lower, weren't searched for. In that functional it lies at -0.69 eV from the clean slab and the free adsorbate.", "series": ["Core levels after adsorption of N2H4 on Ru(0001), changing how the surface is ended"], "slab": "The slab was cut from the bulk crystal, with 4 atomic layers. The lowest 2 are held at the bulk's places. Here its cell has 64 Ru, 20 H and 2 N in all, on 1.01 nm², which makes 0.99 of the added species per nm².", "definition": "A binding energy is the energy that takes one electron out of that atom's core shell, with the other electrons relaxed and the nuclei held, as in the main line of an X-ray photoelectron spectrum (XPS). It counts from the Fermi level. For a shift from a gas, the clean face's work function is added. A shift is this line less the other, so that a positive one is a higher binding energy. Its initial-state part is the change in the depth of the shell's Kohn–Sham level without a hole, and its final-state part is the rest, which is negative where the hole is better screened. Satellites, multiplets and vibrations are left out.", "method": "Plane-wave PAW DFT in VASP 6.6.1, in r²SCAN, RPBE and PBEsol, all on that one structure, with a cutoff of 450 eV, real-space projectors, Gaussian smearing of 0.15 eV, a shifted 3×3 mesh, and the Coulomb kernel cut off across the vacuum. The PAW files are Ru, H and N_GW. Each energy is the difference of two self-consistent total energies, with and without the hole (ΔSCF). The hole is spherical and has no spin, and the rest of the core is frozen. The runs have no spin. The electron goes to the Fermi level. Our own classical correction, for a charge and its mirror image with the calculated dipole, takes out the repulsion of the hole's periodic images. Charges are Bader's, from critic2, and count the hole's own. They're only a rough guide to a shift, since a hole makes its atom's basin swell, and the border between two atoms of one element moves easily. So a species' gain of Bader electrons overstates what the hole draws from the slab, most of all where its atom is bonded to the surface. A bond here is a distance within about 0.4 Å of the sum of two covalent radii.", "scale": "The calculation gives only differences, so each functional is made to match one measured line of each element, which no shift depends on: N 1s at 405.52 eV in NH3 gas (as given by Jana and Herbert, 2023); Ru 3d5/2 at 280 eV from the Fermi level in ruthenium (as given by the X-Ray Data Booklet).", "known_errors": "Our lab check was on faces of metals, clean and with atoms or small molecules. r²SCAN missed 19 measured shifts of the substrate's own top atoms by 0.07 eV on average, or 20% of their mean size (RPBE by 0.06 eV and PBEsol by 0.06 eV), and by 0.1 at most, and had the right sign in 15 of the 15 of 0.2 eV or more. It missed 34 binding energies by 0.20 eV on average, or 0.05% (RPBE by 0.26 eV and PBEsol by 0.27 eV), and by 0.7 at most. In a change of those from one species or surface to another it missed by 0.29 eV, or 23% of the changes' mean size. That met our own marks. On the molecules by which we chose the PAW files, r²SCAN's shifts differed on average from those of all-electron PySCF, whose whole core relaxes, by 0.04 eV for N (1%; 8 molecules; 0.02 eV in the final-state part alone) and 0.34 eV for Ru (5%; 3 molecules; 0.07 eV in the final-state part alone). In tests on Al, Cu or Ru, a line moved by 0.02 eV on average and 0.07 at most with the holes twice as far apart, at the same coverage (6 holes, in PBEsol); by 0.01 eV on average and 0.02 at most with a finer k-mesh (6 holes, in PBEsol); by 0.04 eV on average and 0.14 at most with a cutoff of 600 eV and exact projectors (6 holes, in r²SCAN). At the top of a tall species the holes' distance moved one by 0.11 eV. No thicker slab of a metal was tested. No shift of a surface species from a free molecule was checked against measurements, and such a one also has the error of the face's vacuum level. The lines are for this coverage, and include the field of the species in the other cells. In three PBEsol tests outside metals, a quarter of the coverage moved a line by 0.14 to 0.37 eV, or 14 to 27% of the species' change to the vacuum level. A line also depends on its structure: bonds 0.02 Å shorter moved one molecule's Hf 4f by 0.22 eV.", "substrate": {"about": "Its own lines are of a hole in a supercell of 96 atoms of the bulk crystal, at the slab's calculated lattice. The scales' crystals have lattices of their own, so even a pure metal's line can differ a little from the one that sets its scale.", "binding_energy_eV": {"Ru 3d5/2": {"r²SCAN": 279.99, "RPBE": 280.0, "PBEsol": 279.99}}, "clean_face's_work_function_eV": {"r²SCAN": 5.0, "RPBE": 4.84, "PBEsol": 5.03}, "work_function_with_the_species_in_r²SCAN_eV": 4.44}, "lines": [{"line": "N 1s", "atom": "N1", "which_is": "N in N2H4, bonded to 2 H and N, and to Ru of the surface", "atoms_like_it_with_itself": 1, "bond_lengths_ang": {"H": [1.02, 1.02], "N": [1.44], "surface Ru": [2.34]}, "height_over_the_clean_face's_outermost_heavy_atom_ang": 2.4, "binding_energy_eV": {"r²SCAN": 400.33, "RPBE": 400.35, "PBEsol": 400.4}, "shifts": [{"from": "free N2H4's N bonded to 2 H and N", "eV": {"r²SCAN": -0.62, "RPBE": -0.73, "PBEsol": -0.58}, "initial-state_part_in_r²SCAN_eV": 2.84, "final-state_part_in_r²SCAN_eV": -3.46}], "in_r²SCAN": {"bader_charge_without_and_with_the_hole_e": [-0.8, -0.98], "species'_gain_of_bader_electrons_with_the_hole": 0.43, "correction_for_the_hole's_images_already_included_eV": -0.05}}, {"line": "N 1s", "atom": "N2", "which_is": "N in N2H4, bonded to 2 H and N", "atoms_like_it_with_itself": 1, "bond_lengths_ang": {"H": [1.02, 1.02], "N": [1.44]}, "height_over_the_clean_face's_outermost_heavy_atom_ang": 3.3, "binding_energy_eV": {"r²SCAN": 399.78, "RPBE": 399.78, "PBEsol": 399.75}, "shifts": [{"from": "free N2H4's N bonded to 2 H and N", "eV": {"r²SCAN": -1.18, "RPBE": -1.31, "PBEsol": -1.22}, "initial-state_part_in_r²SCAN_eV": 1.71, "final-state_part_in_r²SCAN_eV": -2.89}], "in_r²SCAN": {"bader_charge_without_and_with_the_hole_e": [-0.75, -0.94], "species'_gain_of_bader_electrons_with_the_hole": 0.44, "correction_for_the_hole's_images_already_included_eV": -0.08}}, {"line": "Ru 3d5/2", "atom": "Ru3", "which_is": "surface Ru bonded to 3 H and 9 Ru, and to N of the species", "atoms_like_it_with_itself": 1, "bond_lengths_ang": {"H": [1.94, 1.95, 2.01], "Ru": "2.69 to 2.72", "species N": [2.34]}, "height_over_the_clean_face's_outermost_heavy_atom_ang": 0.1, "binding_energy_eV": {"r²SCAN": 279.98, "RPBE": 279.98, "PBEsol": 279.98}, "shifts": [{"from": "the substrate's own line", "eV": {"r²SCAN": -0.02, "RPBE": -0.02, "PBEsol": -0.02}, "initial-state_part_in_r²SCAN_eV": 0.05, "final-state_part_in_r²SCAN_eV": -0.07}], "in_r²SCAN": {"bader_charge_without_and_with_the_hole_e": [0.29, -0.02], "correction_for_the_hole's_images_already_included_eV": 0.0}}], "agreement_of_the_functionals": {"shifts_whose_sign_they_agree_on": 2, "shifts_whose_sign_they_disagree_on": 0, "other_shifts_within_0.1_eV_of_zero_in_one_or_more": 1, "their_mean_span": "0.10 eV, or 16% of the shifts' mean size"}, "clean_face's_top_atoms'_binding_energies_in_r²SCAN_eV": ["Ru bonded to 3 H and 9 Ru, 0.0 Å deep: 279.77", "Ru bonded to 12 Ru, 2.1 Å deep: 280.10"], "structure": {"about": "In Å, with z along the outward normal. The atoms with lines are numbered, and the rest of the species and the slab's nearest atoms follow.", "cell_ang": [[10.788, 0.0, 0.0], [-5.394, 9.343, 0.0], [0.0, 0.0, 20.0]], "atoms": ["N1 0.00 0.00 0.00", "N2 1.02 0.60 0.82", "Ru3 0.06 0.03 -2.34", "H 1.90 0.18 0.52", "H 1.09 1.57 0.51", "H -0.89 0.42 0.27", "H -0.06 -0.98 0.27", "H 1.56 -0.84 -1.46", "H 0.06 1.77 -1.46", "H -1.50 -0.87 -1.44", "H 2.73 1.57 -1.41", "H -2.61 1.57 -1.40", "H 0.06 -3.05 -1.40", "Ru -1.29 0.81 -4.54", "Ru 0.06 -1.52 -4.54", "Ru 1.40 0.80 -4.54", "Ru -2.65 0.03 -2.45", "Ru -1.30 2.38 -2.45", "Ru 1.41 -2.32 -2.45", "Ru 2.77 0.03 -2.45", "Ru 1.42 2.38 -2.45", "Ru -1.30 -2.32 -2.45", "H 1.42 3.92 -1.41", "H 4.12 -0.75 -1.41"]}, "run_times": ["the ground state of a slab in VASP, in PBEsol and then RPBE and then r²SCAN (86 atoms): 1,021 s on 16 vCPUs (Intel Xeon).", "a core hole of a slab in VASP, in PBEsol and then RPBE and then r²SCAN, 3 runs (86 atoms): 1,101 to 1,484 s each on 16 vCPUs (AMD EPYC, Intel Xeon)."]}